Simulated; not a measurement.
{"formula": "V3S", "space_group": "I-42m", "property": "lattice thermal conductivity", "of": {"temperature_K": 300}, "method": {"name": "the phonons' Boltzmann equation with three-phonon, four-phonon and isotope scattering but none by electrons, and wave-like tunnelling between branches, on forces from r²SCAN", "program": "The DFT code, phono3py 4.13 and FourPhonon 1.3, with our own scripts for the force constants", "known_error": "In our test on six metals, against the lattice's part in published calculations that have the electrons' scattering, three came within 15% and three were about 2 to 4 times too high, and four carbides and nitrides that we checked for their high values were 4 to 9 times too high."}, "notes": ["The conductivity is a mean over directions, for the perfect lattice as it is at 0 K, whether or not that survives to this temperature.", "The force constants were fitted to the forces in 86 randomly displaced supercells, without the long-range forces of Born charges, which need a gap.", "In r²SCAN the crystal has no gap, or one of under 0.1 eV. Heat that electrons carry, which is most of a good metal's, is left out, and so is their scattering of phonons. In our test, InAs, InSb and black phosphorus, whose calculated gaps are under 0.1 eV, came within 13% of their measured conductivities. Cu, TiC and θ-TaN came within 15% of the lattice's part in published calculations that have that scattering, but W was 4 times as high. Al was about 2 to 3.5 times as high as published even without it. TiN, HfN, TaC and NbC, which were checked for their high values, were 4 to 9 times as high as published lattice parts.", "The strongest bonds set the cubic forces' share, which says little of a loosely held atom.", "The carriers' medians are weighted by the heat that each mode carries, and that of the free path needn't be the product of the other two. These medians follow whichever modes still carry the heat, so more scattering can raise them.", "Branches are counted from the lowest at each wavevector.", "The phonons' mesh has 450 wavevectors, and a listed mode's share of the heat is that of all its equivalent wavevectors together. The modes nearest Γ also stand for the longer waves that the mesh misses, so their shares, and those of the lowest frequencies, depend on the mesh.", "Tunnelling between branches is in the conductivity, and is left out of the shares of the heat and of the medians. Tunnelling isn't calculated again for any figure in grains, with one isotope or without four-phonon scattering.", "The grains' walls are taken to scatter every phonon.", "The heat capacity and the diffusivity too are the vibrations' alone.", "The supercells' electrons are smeared by 0.2 eV, which weakens any anomaly that comes from the Fermi surface.", "Wavevectors q are in the reciprocal axes of the conventional cell.", "The remaining notes are on the crystal's structure and ground state.", "A real form can lie above another if it is made at high pressure or temperature. DFT can also misrank two forms, as r²SCAN puts rutile above anatase, and hcp Co above bcc."], "values": {"conductivity_W_per_m_K": 11, "conductivity_by_axis_W_per_m_K": {"a": 9.9, "b": 9.9, "c": 12}, "isotopically_pure_conductivity_W_per_m_K": 11, "conductivity_in_100_nm_grains_W_per_m_K": 6.2, "lattice_thermal_diffusivity_mm2_per_s": 3.7, "isochoric_heat_capacity_MJ_per_m3_K": 2.89, "heat_carriers": {"median_free_path_nm": 68, "median_speed_km_per_s": 3.9, "median_lifetime_ps": 13, "percent_of_heat_capacity_that_carries_half_the_heat": 0.54}, "frequency_below_which_heat_is_carried_cm-1": {"50%": 80, "90%": 177}, "percent_of_heat_by_frequency_cm-1": {"0 to 50": 28, "50 to 75": 15, "75 to 100": 25, "100 to 125": 11, "125 to 150": 6, "150 to 175": 5, "175 to 200": 4, "200 to 225": 2, "over 225": 5}, "percent_of_heat_by_branch": {"1": 22, "2": 23, "3": 11, "4": 26, "5": 1, "6": 1, "7 to 48": 15}, "modes_that_carry_the_most_heat": [{"branch": 4, "at": "q = (1/5, 0, 1/9)", "equivalent_wavevectors": 8, "frequency_cm-1": 81, "speed_km_per_s": 7.2, "lifetime_ps": 23, "percent_of_heat": 6.9}, {"branch": 3, "at": "q = (1/5, 0, 0)", "equivalent_wavevectors": 4, "frequency_cm-1": 50, "speed_km_per_s": 6.9, "lifetime_ps": 36, "percent_of_heat": 5.2}, {"branch": 1, "at": "q = (1/5, 0, 0)", "equivalent_wavevectors": 4, "frequency_cm-1": 28, "speed_km_per_s": 4.0, "lifetime_ps": 100, "percent_of_heat": 4.8}, {"branch": 4, "at": "q = (1/5, 1/5, 1/9)", "equivalent_wavevectors": 8, "frequency_cm-1": 96, "speed_km_per_s": 6.9, "lifetime_ps": 17, "percent_of_heat": 4.1}, {"branch": 2, "at": "q = (1/5, 0, 1/9)", "equivalent_wavevectors": 8, "frequency_cm-1": 46, "speed_km_per_s": 4.2, "lifetime_ps": 33, "percent_of_heat": 3.4}, {"branch": 4, "at": "q = (0, 0, 1/9)", "equivalent_wavevectors": 2, "frequency_cm-1": 65, "speed_km_per_s": 7.7, "lifetime_ps": 30, "percent_of_heat": 3.2}, {"branch": 2, "at": "q = (1/5, 0, 0)", "equivalent_wavevectors": 4, "frequency_cm-1": 33, "speed_km_per_s": 4.5, "lifetime_ps": 50, "percent_of_heat": 3.2}, {"branch": 2, "at": "q = (1/5, 1/5, 0)", "equivalent_wavevectors": 4, "frequency_cm-1": 40, "speed_km_per_s": 4.0, "lifetime_ps": 55, "percent_of_heat": 2.4}], "heat_capacity_weighted_anharmonic_linewidth_percent_of_frequency": 0.86, "cubic_forces_at_classical_thermal_displacements_percent_of_harmonic": 15, "four_phonon_percent_of_heat_carrying_phonons_scattering": 3, "tunnelling_percent_of_conductivity": 3}, "structure": {"cell": {"a": 9.399, "c": 4.523}, "sites": [["V", "8f", 0.3578, 0, 0], ["V", "8i", 0.0914, 0.0914, 0.2381], ["V", "8i", 0.2001, 0.2001, 0.7403], ["S", "8g", 0.2882, 0, 0.5]], "relaxed_in": "r²SCAN", "starting_structure": "a measured one from the Crystallography Open Database"}, "ground_state": {"method": "r²SCAN", "program": "dft", "energy_above_hull_meV_per_atom": 43, "magnetic_order": "none"}, "notes_on_the_results": {"notes": ["The conductivity would be 3% higher without four-phonon scattering, and unchanged in the relaxation-time approximation.", "Our own correction for the longest sound waves, which phono3py's mesh samples poorly, gives 16% of the conductivity.", "A separate calculation of its harmonic spectrum, by frozen waves, found no imaginary mode at its own wavevectors.", "The remaining notes are on the crystal's structure and ground state.", "Another structure of this formula, one from the Materials Project in space group P4_2/nbc, lies 12 meV per atom below the crystal."]}, "run_times": {"this_property": ["Drawing of randomly displaced supercells: 3 s on 4 vCPUs (Intel Xeon).", "r²SCAN single point, 90 runs: from 24 s (48 atoms, 3×3×3 k-mesh) to 3.5 min (80 atoms, 4×4×4 k-mesh) on 16 vCPUs (AMD EPYC), summing to 89 min.", "phono3py and FourPhonon, phonon Boltzmann transport with three-phonon scattering and randomly sampled four-phonon processes, after a fit of force constants to given forces (16 atoms, 450 three-phonon q-points): 2.9 min on 16 vCPUs (AMD EPYC).", "Together these used 25 vCPU-hours."]}}